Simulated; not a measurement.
{"film": "amorphous InGaZnO₄ (cooled at 3 K/ps)", "defect": "one H in an oxygen vacancy", "method": "Plane-wave PAW DFT in VASP 6.6.1, with the potentials In_d, Ga_d_GW, Zn, O and H, at 450 eV, in a periodic amorphous cell of about 72 metal atoms, made self-consistent at the one k-point (¼, ¼, ¼). Each run begins with a rough one in PBEsol, which in a charged cell gives a BRMIX warning, as it starts from neutral atoms. Every run is a single point at a structure that r²SCAN relaxed in our DFT code, in a cell that a learned potential had quenched. A defect's structure is a minimum from a search about one site. It needn't be the lowest there, nor its charge the stable one. The cell has one defect for about 100 O, and a uniform background cancels any charge. Its O are matched to the perfect film's by the least movement, which also names any vacant site, and a distance from the defect is from the nearest of that site and its H. r²SCAN and LAK are meta-GGAs, and HSE06 is a screened hybrid. A hyperfine coupling, as ESR or ENDOR sees it, is between the cell's one unpaired electron and a nucleus, with the atoms at rest, scalar relativity and no spin–orbit coupling. It has an isotropic (Fermi contact) part and a dipolar one, and its principal values include both. The core's polarisation is included for O, and left out for the metals. The nuclear g-factors are 5.586 for ¹H, −0.758 for ¹⁷O, 1.231 for ¹¹⁵In, 1.344 for ⁶⁹Ga and 0.350 for ⁶⁷Zn, from PySCF's table. An atom's spin is that within its own sphere, so the atoms' spins add up to less than one, and H's small sphere holds only about 37% of a neutral H atom's. The spread is the share of the atoms over which the spin lies, by the participation ratio of their spins' sizes. The pattern's standard deviation is that in field of all the ESR lines together, resolved splittings included, from the couplings of all the cell's In, Ga and H, taken as those isotopes, over all directions, at a g of 2 and in a much greater field. It isn't one line's width, and where one nucleus gives most of it, ESR may see separate lines. In, Ga and Zn count as bonded to O within 2.65, 2.35 and 2.5 Å, and to H within 2.45, 2.2 and 2.25, and H to O within 1.3.", "film's_making": "The film is modelled by 8 cubic, periodic and stoichiometric cells of 168 atoms, with no surface and no hydrogen of their own. A learned potential cooled each from a melt, at 3 K/ps from 1,900 to 700 K, at no pressure. r²SCAN relaxed the cells to zero pressure, though a cube keeps a shear stress of about 1 GPa, and aged them: it put a vacancy (neutral, and +2) or a proton at each O, or a hydride beside each metal atom, relaxed, undid that and relaxed again, and kept any form that was over 0.04 eV lower with no O–O or metal–metal bond. A wider search can still find lower ones. A sputtered or ALD film isn't made so, and its structure may differ.", "known_errors": "Such a form is almost never the stable one, and many sites have none. Of about 2,100, 99% lay over the mean of the two neighbouring charges in HSE06, and a neutral H atom by 1.7 to 3.2 eV. In eight small radicals in r²SCAN, each element's largest principal values were on average within 3% of those of PySCF with all electrons. In another, whose spin lies in a p orbital of O, r²SCAN's isotropic part there was 50% too large, and HSE06's 4%. At a Zn with spin in its d shell, the core's term that is left out can exceed the isotropic coupling. In six defects' cells in r²SCAN, four k-points moved the largest isotropic coupling by at most 3%, though in three the gap closed, so a larger cell, which wasn't tried, might not hold the electron so. LAK's and HSE06's values are at r²SCAN's structure, and would differ at their own. No second code has repeated a film.", "lab_check": "Against the largest principal values at ten nuclei, of interstitial Zn in ZnSe, H in CaF₂, muonium in MgO and the radicals ZnH, GaO and InO, HSE06's median miss was 5%, with eight within 30%, which passes our bars of 15% and three quarters. r²SCAN's was 5%, and LAK's 6%. But the only Ga and In among them, in GaO and InO, were 46 and 68% too small in HSE06, 30 and 44% in r²SCAN, and 10 and 12% in LAK. We found no measured coupling of a vacancy, or in a film.", "series": "Hyperfine couplings: single H atoms in oxygen vacancies in amorphous InGaZnO₄ (cooled at 3 K/ps)", "cell": {"name": "cell 4, site 108", "atoms_with_no_defect": "In24 Ga24 Zn24 O96", "side_Å": 12.76, "film's_density_g/cm³": 5.88}, "charge": "0", "hydrogen_is": "H on metal", "metals_about_the_vacant_site_in_the_perfect_film": "GaZn3", "atoms_within_4_Å_of_the_defect_or_described_below,_by_their_numbers_in_this_cell,_xyz_in_Å": "the vacant site: 1.45 -2.25 0.77; H 167: 0.00 0.00 0.00; Zn 69: 0.06 -1.09 -1.06; Zn 70: 0.79 -2.12 2.52; Zn 67: 0.40 1.66 -1.24; O 72: 1.44 1.47 0.59; In 12: 1.03 -4.14 -0.31; Ga 37: 0.40 1.14 2.06; O 157: 0.95 -2.57 -1.70; O 85: -0.37 -0.55 2.45; O 97: -1.94 -1.25 -1.16; O 123: -1.40 2.10 -0.86; Ga 35: -2.52 0.62 -0.76; Zn 50: 2.78 0.03 0.16; O 166: -0.17 0.08 -2.88; O 78: 3.52 -0.45 1.89; O 115: -0.29 -3.65 2.90; Zn 68: -2.25 -0.88 1.94; Zn 51: 4.25 -2.39 2.14; O 75: 2.70 -0.41 -1.71; O 164: 3.25 -4.07 2.74; O 112: -3.16 0.52 0.91; O 160: 3.27 -3.72 -1.68; O 104: -1.02 -4.44 -0.07; O 136: -1.02 2.20 2.43; O 149: 1.65 -5.68 0.99; O 74: 1.47 -1.48 4.30; Ga 46: 2.82 -2.07 -2.60; O 165: 5.16 -2.41 0.48; O 121: 2.06 2.55 -1.82; Ga 34: -1.87 -0.70 -3.18; In 3: 1.16 -5.16 3.19; In 16: 3.67 -6.07 1.70; In 20: -2.34 -5.78 -1.08", "about_this_form": ["In r²SCAN this form's highest filled level lies over the conduction edge or within 0.3 eV of it, so in a larger cell the band may take its electrons."], "electrons": "one more than O²⁻, OH⁻, H⁻ and H₂ need", "energy_over_the_mean_of_the_two_neighbouring_charges'_forms_in_HSE06_in_dft,_which_is_positive_if_this_form_is_never_the_stable_one_eV": 1.43, "spin's_spread": {"r²SCAN": 0.073, "LAK": 0.067, "HSE06": 0.059}, "atom_with_the_most_spin_in_its_sphere": {"r²SCAN": "In 12", "LAK": "In 12", "HSE06": "In 12"}, "nuclei,_which_are_any_H_and_the_atoms_with_the_most_spin_or_contact_density": [{"nucleus": "¹H of atom 167", "neighbours_(and_how_many_O_each_metal_has)": "Zn at 1.52 Å (3 O), Zn at 2.11 Å (4 O); nearest O at 2.14 and 2.54 Å", "spin_in_s,_p_and_d": {"r²SCAN": "0.011 0.000 0.000", "LAK": "0.010 0.000 0.000", "HSE06": "0.008 0.000 0.000"}, "isotropic_coupling_MHz": {"r²SCAN": 41.6, "LAK": 39.1, "HSE06": 32.9}, "principal_values_MHz": {"r²SCAN": [40.2, 40.9, 43.6], "LAK": [37.7, 38.3, 41.2], "HSE06": [31.4, 32.0, 35.3]}}, {"nucleus": "¹¹⁵In of atom 12", "neighbours": "O at 2.09, 2.10, 2.11 and 2.18 Å; nearest metal In at 3.24 Å", "from_the_defect_Å": 2.22, "in_the_perfect_film": "O at 2.12, 2.13, 2.15, 2.16, 2.20 and 2.49 Å; nearest metal Zn at 2.98 Å", "moved_from_there_Å": 0.13, "spin_in_s,_p_and_d": {"r²SCAN": "0.055 0.038 0.009", "LAK": "0.056 0.040 0.009", "HSE06": "0.063 0.039 0.010"}, "isotropic_coupling_MHz": {"r²SCAN": 1696, "LAK": 1599, "HSE06": 1789}, "principal_values_MHz": {"r²SCAN": [1652, 1655, 1782], "LAK": [1551, 1553, 1693], "HSE06": [1741, 1743, 1883]}}, {"nucleus": "⁶⁷Zn of atom 70", "neighbours": "O at 1.91, 1.95 and 2.01 Å; nearest metal Zn at 2.84 Å", "from_the_defect_Å": 1.88, "in_the_perfect_film": "O at 1.91, 1.94, 2.00 and 2.00 Å; nearest metal Zn at 2.78 Å", "moved_from_there_Å": 0.03, "spin_in_s,_p_and_d": {"r²SCAN": "0.052 0.041 -0.001", "LAK": "0.054 0.044 0.000", "HSE06": "0.052 0.041 0.000"}, "isotropic_coupling_MHz": {"r²SCAN": 242, "LAK": 241, "HSE06": 231}, "principal_values_MHz": {"r²SCAN": [235, 236, 256], "LAK": [233, 234, 257], "HSE06": [223, 224, 245]}}, {"nucleus": "¹⁷O of atom 157", "neighbours_(and_how_many_O_each_metal_has)": "Zn at 1.85 Å (3 O), In at 2.10 Å (4 O), Ga at 2.14 Å (5 O), In at 2.19 Å (6 O)", "from_the_defect_Å": 2.54, "in_the_perfect_film": "Zn at 1.95 Å (4 O), Ga at 2.07 Å (5 O), In at 2.11 Å (6 O), In at 2.15 Å (6 O)", "moved_from_there_Å": 0.12, "spin_in_s,_p_and_d": {"r²SCAN": "0.005 0.041 0.000", "LAK": "0.005 0.045 0.000", "HSE06": "0.006 0.042 0.000"}, "isotropic_coupling_MHz": {"r²SCAN": -48.4, "LAK": -49.6, "HSE06": -52.1}, "principal_values_MHz": {"r²SCAN": [-40.1, -40.5, -64.6], "LAK": [-41.0, -41.4, -66.3], "HSE06": [-43.2, -43.5, -69.6]}}, {"nucleus": "¹⁷O of atom 115", "neighbours_(and_how_many_O_each_metal_has)": "Zn at 1.91 Å (3 O), Zn at 2.06 Å (4 O), In at 2.11 Å (6 O), In at 2.17 Å (6 O)", "from_the_defect_Å": 3.09, "in_the_perfect_film": "Zn at 1.94 Å (4 O), Zn at 2.03 Å (4 O), In at 2.10 Å (6 O), In at 2.14 Å (6 O)", "moved_from_there_Å": 0.07, "spin_in_s,_p_and_d": {"r²SCAN": "0.005 0.034 0.000", "LAK": "0.005 0.039 0.000", "HSE06": "0.006 0.032 0.000"}, "isotropic_coupling_MHz": {"r²SCAN": -49.0, "LAK": -50.4, "HSE06": -50.5}, "principal_values_MHz": {"r²SCAN": [-42.1, -42.3, -62.7], "LAK": [-43.1, -43.2, -64.8], "HSE06": [-43.7, -43.9, -64.0]}}, {"nucleus": "¹¹⁵In of atom 16", "neighbours": "O at 2.12, 2.17, 2.20, 2.22, 2.23 and 2.29 Å; nearest metal Ga at 3.03 Å", "from_the_defect_Å": 4.52, "in_the_perfect_film": "O at 2.12, 2.19, 2.20, 2.20, 2.22 and 2.24 Å; nearest metal Ga at 3.01 Å", "moved_from_there_Å": 0.1, "spin_in_s,_p_and_d": {"r²SCAN": "0.004 0.000 0.000", "LAK": "0.003 0.000 0.000", "HSE06": "0.004 0.000 0.000"}, "isotropic_coupling_MHz": {"r²SCAN": 128, "LAK": 94, "HSE06": 113}, "principal_values_MHz": {"r²SCAN": [127, 128, 129], "LAK": [93, 94, 95], "HSE06": [112, 113, 114]}}, {"nucleus": "¹¹⁵In of atom 20", "neighbours": "O at 2.07, 2.11, 2.13, 2.20, 2.39 and 2.40 Å; nearest metal Zn at 2.84 Å", "from_the_defect_Å": 5.5, "in_the_perfect_film": "O at 2.07, 2.12, 2.14, 2.20, 2.36 and 2.42 Å; nearest metal Zn at 2.82 Å", "moved_from_there_Å": 0.09, "spin_in_s,_p_and_d": {"r²SCAN": "0.002 0.001 0.000", "LAK": "0.002 0.001 0.000", "HSE06": "0.003 0.001 0.000"}, "isotropic_coupling_MHz": {"r²SCAN": 74.0, "LAK": 62.6, "HSE06": 71.5}, "principal_values_MHz": {"r²SCAN": [72.3, 72.4, 77.5], "LAK": [60.7, 60.8, 66.2], "HSE06": [69.7, 69.8, 75.1]}}], "ESR_pattern's_standard_deviation_mT": {"whole": {"r²SCAN": 175.3, "LAK": 164.8, "HSE06": 184.5}, "without_the_nucleus_that_adds_most": {"r²SCAN": 19.9, "LAK": 14.5, "HSE06": 17.2}}, "run_times": ["r²SCAN single point with spin, and hyperfine couplings, in VASP (168 atoms): 3,199 s on 16 vCPUs (Intel Xeon).", "LAK single point with spin, and hyperfine couplings, in VASP (168 atoms): 1,745 s on 16 vCPUs (Intel Xeon).", "HSE06 single point with spin, and hyperfine couplings, in VASP (168 atoms): 3,555 s on 32 vCPUs (AMD EPYC)."]}